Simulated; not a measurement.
{"formula": "Bi16O25", "space_group": "I-42m", "property": "electric field gradients and quadrupole couplings", "method": {"name": "r²SCAN", "program": "dft", "known_error": "In our tests on 74 crystals, none a known magnet or with a U, 83 quadrupole couplings lay typically 10% from the measured ones, but small ones can be far off, and in four salts with nearly degenerate d orbitals Fe's Mössbauer splittings were mostly 1.6 to 3 times too large."}, "notes": ["The gradients are for atoms at rest. Vzz is the tensor's principal value of largest size. A coupling is the size of eQVzz/h, for the isotope's tabulated quadrupole moment Q (Stone, IAEA, INDC(NDS)-0833, 2021, and for Bi arXiv:2503.19488). A site's number counts its element's sites in the structure's order. The gradients are calculated with harder PAW data than usual, which can change the gradients at elements other than Bi by about a tenth.", "Spin–orbit coupling is left out, which can move the gradients at and beside Bi. In our tests it moved some heavy elements' by next to nothing, and Bi's in Bi₂Se₃ by over half.", "The gradients are those of the magnetic state, whose order, uneven filling of the orbitals or slight distortion can give a site a gradient or an asymmetry that the structure's symmetry forbids. Where it makes a site's atoms differ, the largest is given. An NQR line leaves out the hyperfine field of that order, which would split it.", "The remaining notes are on the crystal's structure and ground state.", "Where the moments lie on non-metals, the gap in r²SCAN can be far narrower than a hybrid functional's.", "r²SCAN can choose the wrong magnetic order, or give one to a crystal that really has none."], "caution": "The crystal's structure or ground state is in some doubt; see the notes after the results.", "values": {"sites": {"Bi1": {"Vzz_1e21_V_per_m2": -61.5, "asymmetry": 0.04, "Vzz_axis": "at 27° to its shortest bond (to O)", "isotope": "209Bi", "quadrupole_coupling_size_MHz": 628, "highest_NQR_line_MHz": 105}, "Bi2": {"Vzz_1e21_V_per_m2": -22.6, "asymmetry": 0.13, "Vzz_axis": "at 53° to its shortest bond (to O)", "isotope": "209Bi", "quadrupole_coupling_size_MHz": 231, "highest_NQR_line_MHz": 38.4}, "Bi3": {"Vzz_1e21_V_per_m2": -50.9, "asymmetry": 0.1, "Vzz_axis": "at 28° to its shortest bond (to O)", "isotope": "209Bi", "quadrupole_coupling_size_MHz": 519, "highest_NQR_line_MHz": 86.5}, "O1": {"Vzz_1e21_V_per_m2": -6.53, "asymmetry": 0.0, "isotope": "17O", "quadrupole_coupling_size_MHz": 4.04, "highest_NQR_line_MHz": 1.21}, "O2": {"Vzz_1e21_V_per_m2": 5.56, "asymmetry": 0.33, "isotope": "17O", "quadrupole_coupling_size_MHz": 3.44, "highest_NQR_line_MHz": 1.01}, "O3": {"Vzz_1e21_V_per_m2": 6.21, "asymmetry": 0.43, "isotope": "17O", "quadrupole_coupling_size_MHz": 3.84, "highest_NQR_line_MHz": 1.11}, "O4": {"Vzz_1e21_V_per_m2": 6.55, "asymmetry": 0.53, "isotope": "17O", "quadrupole_coupling_size_MHz": 4.05, "highest_NQR_line_MHz": 1.16}, "O5": {"Vzz_1e21_V_per_m2": 8.15, "asymmetry": 0.46, "isotope": "17O", "quadrupole_coupling_size_MHz": 5.04, "highest_NQR_line_MHz": 1.46}, "O6": {"Vzz_1e21_V_per_m2": 6.69, "asymmetry": 0.57, "isotope": "17O", "quadrupole_coupling_size_MHz": 4.14, "highest_NQR_line_MHz": 1.18}}}, "structure": {"cell": {"a": 11.036, "c": 11.213}, "sites": [["Bi", "8i", 0.124, 0.124, 0.3741], ["Bi", "8i", 0.1313, 0.1313, 0.8849], ["Bi", "16j", 0.1287, 0.371, 0.6296], ["O", "2a", 0, 0, 0], ["O", "8f", 0.2968, 0, 0], ["O", "8g", 0.3009, 0, 0.5], ["O", "8i", 0.2444, 0.2444, 0.2941], ["O", "8i", 0.2465, 0.2465, 0.5483], ["O", "16j", 0.0017, 0.1992, 0.7547]], "relaxed_in": "r²SCAN", "starting_structure": "a calculated one from the Materials Project"}, "ground_state": {"method": "r²SCAN", "program": "dft", "energy_above_hull_meV_per_atom": 45, "magnetic_order": "ferromagnetic"}, "notes_on_the_results": {"notes": ["By Löwdin's projections, Bi1's p orbital along the axis of Vzz holds 0.72 electrons, and the two across it 0.54 each on average; Bi2's p orbital along the axis of Vzz holds 0.59 electrons, and the two across it 0.53 each on average; Bi3's p orbital along the axis of Vzz holds 0.69 electrons, and the two across it 0.54 each on average. These counts move charge from anions to cations, so they compare only between sites with like neighbours, and to about 0.03 electron. In our tests an imbalance of under 0.2 electron followed the gradient poorly.", "The remaining notes are on the crystal's structure and ground state.", "The ground state's band edges weren't searched for again with spin–orbit coupling, so its gap with that may be too wide."]}, "run_times": {"this_property": ["r²SCAN single point with electric field gradients (41 atoms, 4×4×4 k-mesh, spin-polarised, 800 eV cutoff): 4.7 min on 16 vCPUs (AMD EPYC).", "r²SCAN single point (41 atoms, 4×4×4 k-mesh, spin-polarised): 89 s on 16 vCPUs (AMD EPYC).", "Together these used 99 vCPU-minutes."]}}